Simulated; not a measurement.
{"stack_from_the_bottom_up": "W(110) | about 7.5 Cl atoms per nm² | Cu(111)", "subject": "The electrical resistance and the adhesion of a join that holds foreign atoms, such as an etch, a precursor or the air leaves, as at the floor of a via in a chip's wiring.", "series": ["W(110) | about 7.5 Cl atoms per nm² | another conductor (what changes is that conductor, and with it the match of the lattices)", "Cu(111) | about 7.5 Cl atoms per nm² | another conductor (what changes is that conductor, and with it the match of the lattices)", "About 7.5 foreign atoms per nm² between W(110) and Cu(111) (what changes is their element)"], "method": {"structure": "Plane-wave PAW r²SCAN in our DFT code, at 0 K, with a smooth cutoff centred on 450 eV and no spin–orbit coupling. The slab has 169 atoms and 100 Å², with vacuum beyond it and a dipole correction. Its crystals share one plane lattice, at which each bulk was relaxed along the normal. Each lead's outer planes keep that bulk's spacing, and the upper ones move as one block. The rest was relaxed with 10 k-points in the plane and 0.2 eV of Gaussian smearing, without spin.", "search": "The learned potentials PET-MAD-XS and PET-MAD proposed forms, in 1,665 relaxations and short anneals. Those varied each crystal's translation and twin, the foreign atoms' places, and the number of each lead's atoms at its face (by whole formula units), which come from or go to its bulk. 2 of 4 independent searches ended within 0.01 J/m² of PET-MAD's lowest. r²SCAN relaxed 12 forms, and the lowest that kept both leads' crystals whole is given. The faces, their orientation and the repeat were chosen, and the foreign atoms were kept at the join and from forming a gas's molecules, so their loss wasn't tried.", "resistance": "Landauer transmission at zero bias between two semi-infinite perfect crystals, from plane-wave PAW DFT in our DFT code, in r²SCAN, PBEsol, LAK (the meta-GGA of Lebeda, Aschebrock and Kümmel) and PBEsol+SOC (with spin–orbit coupling), all on one structure. The junction's potential comes from a slab of 329 atoms, with about 15 Å or more of each crystal, k-points that span 38 Å or more, a Gaussian smearing of 0.1 eV and no search for lower electronic states. Each crystal's potential comes from a bulk run of its own. The plane waves fade out smoothly around 450 eV in r²SCAN, 390 eV in PBEsol, 570 eV in LAK and 390 eV in PBEsol+SOC. The conductance per area, G, is averaged over the electrons' energies at 300 K, with the atoms at rest, and is summed over 62 inequivalent k-points in r²SCAN, on a fixed mesh of 12×10. With G₁ and G₂ the perfect crystals' ballistic conductances, the specific resistance is 1/G − (1/G₁ + 1/G₂)/2, a formula that takes the arriving electrons' directions to be randomised. 1 fΩ m² is 10⁻¹⁵ Ω m².", "adhesion": "The work of separation is the least that was found for a cut at the join, with the foreign atoms free to take any place on either face, so a fast crack may need more. The leads' atoms only relax after each such move, though that can rebuild a face. None comes from or goes to the bulk on parting, so the faces keep any vacancies of the join. The potentials relaxed 1,357 partings, and r²SCAN their best 6. Those came from two independent searches, whose works differed by 0.10 J/m² (9.9%). They tried other places for the foreign atoms only in cuts that ran among them or within about a plane of the nearest, though then from any depth, and only relaxed the other cuts. Each half keeps the stack's plane lattice, and was shaken and relaxed by r²SCAN, with no other search for reconstructions. The energies are single points with 18 k-points and 0.15 eV of smearing, extrapolated to none, each with a search for lower electronic states, which tries other magnetic orders in r²SCAN only. PBEsol and RPBE use r²SCAN's structures, scaled evenly to their own mean volume of the two leads."}, "checks_and_errors": {"resistance": "This method missed its lab check. On sharp joins of 27 pairs of elemental metals, the main method differed from the resistances measured in cold, mostly sputtered multilayers by a factor of 1.8 on average, with 16 too high, and several off by over threefold. A magnet counted by a quarter of the sum of its two spins' resistances. Without the 4 pairs that mix most in those samples the mean factor was 1.6. Where two pairs' measurements differ by over 75%, it ordered them rightly 83% of the time. Through a layer of h-BN it was many orders of magnitude under the one measurement, whose transferred sheet may not have been in clean contact. We found no usable measurement for a conducting liner, a residue or a compound's join. As a second code, SIESTA with TBtrans repeated 88 of our smaller junctions in PBEsol, on the same structures and by the same formula. Of those, 53 had a liner or residue, and 81 were drawn at random. It gave no result on 2 more. It hadn't finished 2 more. Our DFT code's whole resistance differed from SIESTA's by a median 1.9%, and by at most 17%.", "adhesion": "Works of adhesion missed our lab check, on 12 similar pairs, nearly all with Cu. Clean cells at 0 K differed from the measurements, most of which were made hot, by 99% of their size on average (10 too high).", "our_tests_of_these_stacks": "In 12 stacks, longer leads with refined k-points moved the resistance by under 4%, but by 9% through graphene. In eight, denser k-points moved the work by under 1%. The structure is far less sure. Nearly tied forms have differed twofold in resistance. In ten such joins a repeat of 1.6 to 2 times the area, with nearly the same amount, changed the resistance by a median 11% and by up to 33%. It changed the work by a median 11% and by up to 43%, except that the weakest join's doubled. Those changes include any misses of the searches. In 12 drawn at random, a search of twice the effort from another seed ended over 0.01 J/m² lower twice and higher twice, by up to 0.09 J/m² (about 4% of a typical work). ", "limits": "A join with foreign atoms is in the lowest form that was found with the conductors' faces free to rearrange, and not as a process would leave it. Leads of one conductor are aligned or twinned, so their clean join has no ordinary grain boundary and little or no resistance, whereas two conductors' has its own. The repeat is too small for wide islands. Semilocal functionals can make an oxide or a halide conduct too well."}, "layers_in_r²SCAN": {"lower W": {"crystal": "bcc", "surface_cells": 14, "principal_strains_in_the_plane_percent": [1.3, -1.1], "strain_along_the_normal_percent": 0.0}, "Cl": {"atoms": {"Cl": 7}, "atoms_per_nm2": 7.0, "range_of_their_heights_A": 2.28}, "upper Cu": {"crystal": "fcc", "surface_cells": 18, "principal_strains_in_the_plane_percent": [1.2, -1.3], "strain_along_the_normal_percent": 0.0, "least_angle_between_its_closest_rows_and_those_of_the_crystal_below_deg": 6}, "atoms_added_to_the_lower_and_the_upper_lead's_perfect_face": [0, 2]}, "resistance": {"by_method": {"r²SCAN": {"specific_resistance_fOhm_m2": 2.91, "conductance_per_fOhm_m2": 0.2511, "perfect_crystal's_ballistic_conductance_per_fOhm_m2": {"lower W": 0.805, "upper Cu": 1.12}, "percent_of_channels_reflected": {"lower W": 68.8, "upper Cu": 77.5}, "percent_that_must_reflect_for_want_of_a_channel_at_the_same_wavevector_of_this_cell": {"lower W": 4.0, "upper Cu": 31.0}, "change_in_the_resistance_on_every_other_k_point_percent": 2.3}, "PBEsol": {"specific_resistance_fOhm_m2": 2.64, "conductance_per_fOhm_m2": 0.2737, "perfect_crystal's_ballistic_conductance_per_fOhm_m2": {"lower W": 0.884, "upper Cu": 1.12}, "percent_of_channels_reflected": {"lower W": 69.0, "upper Cu": 75.5}, "percent_that_must_reflect_for_want_of_a_channel_at_the_same_wavevector_of_this_cell": {"lower W": 6.0, "upper Cu": 25.0}, "change_in_the_resistance_on_every_other_k_point_percent": 3.0}, "LAK": {"specific_resistance_fOhm_m2": 3.39, "conductance_per_fOhm_m2": 0.2195, "perfect_crystal's_ballistic_conductance_per_fOhm_m2": {"lower W": 0.7, "upper Cu": 1.12}, "percent_of_channels_reflected": {"lower W": 68.7, "upper Cu": 80.3}, "percent_that_must_reflect_for_want_of_a_channel_at_the_same_wavevector_of_this_cell": {"lower W": 1.0, "upper Cu": 38.0}, "change_in_the_resistance_on_every_other_k_point_percent": 1.9}, "PBEsol+SOC": {"specific_resistance_fOhm_m2": 2.97, "conductance_per_fOhm_m2": 0.2449, "perfect_crystal's_ballistic_conductance_per_fOhm_m2": {"lower W": 0.75, "upper Cu": 1.12}, "percent_of_channels_reflected": {"lower W": 67.3, "upper Cu": 78.0}, "percent_that_must_reflect_for_want_of_a_channel_at_the_same_wavevector_of_this_cell": {"lower W": 3.0, "upper Cu": 35.0}, "change_in_the_resistance_on_every_other_k_point_percent": -0.4}}, "range_across_methods_as_percent_of_their_mean": 25.3, "what_it_adds_to_a_via_of_10_by_10_nm_in_r²SCAN_ohm": 29.1}, "adhesion": {"the weakest cut": {"work_of_separation_J_m2": {"r²SCAN": 0.98, "PBEsol": 1.18, "RPBE": 0.33}, "Cl_atoms_on_each_half": {"lower": 4, "upper": 3}, "outer_layers_of_each_relaxed_half_ending_at_its_face": {"lower": "14 W / 13 Cu / 4 Cl", "upper": "18 Cu / 7 Cu / 3 Cl"}, "work_functions_of_the_parted_faces_in_r²SCAN_eV": {"lower half": 4.95, "upper half": 5.23}}}, "other_low_forms": [{"r²SCAN_energy_over_the_given_form_J_m2": 0.009, "r²SCAN_specific_resistance_fOhm_m2": 3.17}, {"r²SCAN_energy_over_the_given_form_J_m2": 0.012, "atoms_added_to_the_lower_and_the_upper_lead's_perfect_face": [0, 1], "r²SCAN_specific_resistance_fOhm_m2": 3.26}], "with_copper_for_comparison": {"Cu(111) | about 7.5 Cl atoms per nm² | Cu(111)": {"specific_resistance_fOhm_m2": {"r²SCAN": 3.69, "PBEsol": 2.92, "LAK": 4.34}, "work_of_separation_J_m2": {"r²SCAN": 0.26, "PBEsol": 0.26}}}, "bonds_and_charges_in_r²SCAN": {"Cl": {"its_atoms": {"Cl": {"atoms": 7, "mean_bader_charge_e": -0.59}}, "their_neighbours": {"Cl-Cl": {"shortest_A": 2.98}, "Cl-Cu": {"shortest_A": 2.23, "within_2.81_A": {"for_each_atom": 1.9, "mean_A": 2.4}}, "Cl-W": {"shortest_A": 2.37, "within_2.96_A": {"for_each_atom": 1.3, "mean_A": 2.48}}}, "the_leads'_atoms_within_its_range_of_heights": {"Cu": {"atoms": 10, "mean_bader_charge_e": -0.05}}, "the_leads'_atoms_that_it_touches_beyond_that_range": {"W": {"atoms": 7, "mean_bader_charge_e": 0.23}, "Cu": {"atoms": 8, "mean_bader_charge_e": 0.13}}}, "the leads' deeper relaxed planes": {"lower W": {"W": {"atoms": 28, "mean_bader_charge_e": 0.02}}, "upper Cu": {"Cu": {"atoms": 32, "mean_bader_charge_e": 0.01}}}, "net_bader_charge_e_per_nm2": {"Cl": -4.2}}, "notes": ["From the bottom up, the repeat's layers of atoms around the Cl are 14 W / 14 W / 10 Cu + 3 Cl / 10 Cu + 4 Cl / 18 Cu, with 2.2, 2.1, 2.1 and 2.2 Å between their mean heights. The plane there that the fewest bonds between the leads' atoms cross has 93% as many as in the lower crystal, counting a bond as fading from 2.82 to 3.15 Å.", "On parting, 7 Cu of the leads moved by over 1 Å (up to 3.3), and the work includes whatever that rebuilding gains."], "structure": {"about": "The relaxed slab. Its first 28 atoms and its next 36 are perfect crystal, which the lower and the upper lead continue.", "cell_A": [[8.8609, 0.0, 0.0], [-2.2152, 11.2346, 0.0], [0.0, 0.0, 35.0]], "atoms_A": [["W", 6.646, 4.815, 8.741], ["W", 0.0, 3.21, 8.741], ["W", 2.215, 1.605, 8.741], ["W", 4.43, 0.0, 8.741], ["W", 4.43, 9.63, 8.741], ["W", 6.646, 8.025, 8.741], ["W", 0.0, 6.42, 8.741], ["W", 2.215, 4.815, 8.741], ["W", 4.43, 3.21, 8.741], ["W", 6.646, 1.605, 8.741], ["W", 0.0, 0.0, 8.741], ["W", 0.0, 9.63, 8.741], ["W", 2.215, 8.025, 8.741], ["W", 4.43, 6.42, 8.741], ["W", 6.646, 3.21, 6.5], ["W", 0.0, 1.605, 6.5], ["W", 2.215, 0.0, 6.5], ["W", 2.215, 9.63, 6.5], ["W", 4.43, 8.025, 6.5], ["W", 6.646, 6.42, 6.5], ["W", 0.0, 4.815, 6.5], ["W", 2.215, 3.21, 6.5], ["W", 4.43, 1.605, 6.5], ["W", 6.646, 0.0, 6.5], ["W", 6.646, 9.63, 6.5], ["W", 0.0, 8.025, 6.5], ["W", 2.215, 6.42, 6.5], ["W", 4.43, 4.815, 6.5], ["Cu", 6.128, 0.413, 25.877], ["Cu", 3.913, 1.661, 25.877], ["Cu", 1.698, 2.91, 25.877], ["Cu", -0.517, 4.158, 25.877], ["Cu", 6.128, 5.406, 25.877], ["Cu", 3.913, 6.655, 25.877], ["Cu", 1.698, 7.903, 25.877], ["Cu", -0.517, 9.151, 25.877], ["Cu", 6.128, 10.399, 25.877], ["Cu", 8.344, 1.661, 25.877], ["Cu", 6.128, 2.91, 25.877], ["Cu", 3.913, 4.158, 25.877], ["Cu", 1.698, 5.406, 25.877], ["Cu", -0.517, 6.655, 25.877], ["Cu", 6.128, 7.903, 25.877], ["Cu", 3.913, 9.151, 25.877], ["Cu", 1.698, 10.399, 25.877], ["Cu", 1.698, 0.413, 25.877], ["Cu", 7.577, 0.413, 27.942], ["Cu", 5.362, 1.661, 27.942], ["Cu", 3.146, 2.91, 27.942], ["Cu", 0.931, 4.158, 27.942], ["Cu", 7.577, 5.406, 27.942], ["Cu", 5.362, 6.655, 27.942], ["Cu", 3.146, 7.903, 27.942], ["Cu", 0.931, 9.151, 27.942], ["Cu", -1.284, 10.399, 27.942], ["Cu", 0.931, 1.661, 27.942], ["Cu", 7.577, 2.91, 27.942], ["Cu", 5.362, 4.158, 27.942], ["Cu", 3.146, 5.406, 27.942], ["Cu", 0.931, 6.655, 27.942], ["Cu", -1.284, 7.903, 27.942], ["Cu", 5.362, 9.151, 27.942], ["Cu", 3.146, 10.399, 27.942], ["Cu", 3.146, 0.413, 27.942], ["W", 6.579, 9.644, 15.504], ["W", 0.016, 8.038, 15.339], ["W", 2.103, 6.391, 15.409], ["W", 4.372, 4.808, 15.47], ["W", 6.623, 3.201, 15.439], ["W", -0.026, 1.592, 15.387], ["W", 2.193, 0.012, 15.432], ["W", 2.163, 9.664, 15.469], ["W", 4.379, 8.028, 15.492], ["W", 6.678, 6.388, 15.481], ["W", -0.018, 4.811, 15.474], ["W", 2.207, 3.215, 15.444], ["W", 4.402, 1.619, 15.378], ["W", 6.631, -0.006, 15.448], ["W", 6.628, 8.024, 13.257], ["W", -0.01, 6.414, 13.222], ["W", 2.208, 4.802, 13.217], ["W", 4.42, 3.205, 13.212], ["W", 6.636, 1.607, 13.199], ["W", 8.845, 0.0, 13.222], ["W", -0.01, 9.634, 13.223], ["W", 2.225, 8.029, 13.213], ["W", 4.425, 6.416, 13.262], ["W", 6.629, 4.812, 13.238], ["W", -0.007, 3.219, 13.23], ["W", 2.202, 1.6, 13.191], ["W", 4.425, 0.009, 13.206], ["W", 4.422, 9.627, 13.25], ["W", 6.64, 6.421, 10.998], ["W", -0.003, 4.813, 10.982], ["W", 2.213, 3.21, 10.98], ["W", 4.433, 1.603, 10.974], ["W", 6.648, -0.001, 10.981], ["W", 6.642, 9.626, 10.991], ["W", -0.005, 8.023, 10.991], ["W", 2.217, 6.421, 10.992], ["W", 4.431, 4.816, 10.983], ["W", 6.648, 3.211, 10.985], ["W", -0.002, 1.603, 10.975], ["W", 2.214, 0.002, 10.976], ["W", 2.216, 9.626, 10.988], ["W", 4.435, 8.023, 10.993], ["Cu", 6.207, 2.923, 19.597], ["Cu", 0.296, 0.228, 17.545], ["Cu", 4.753, 10.098, 17.665], ["Cu", -0.353, 4.022, 19.689], ["Cu", 4.756, 0.24, 17.531], ["Cu", 4.686, 3.026, 17.522], ["Cu", 4.015, 4.083, 19.671], ["Cu", 6.269, 10.445, 19.716], ["Cu", 1.798, 2.885, 19.594], ["Cu", 1.785, 0.394, 19.645], ["Cu", 2.483, 1.624, 17.519], ["Cu", 6.915, 1.628, 17.523], ["Cu", 0.347, 10.22, 17.703], ["Cu", 8.444, 1.627, 19.58], ["Cu", 7.054, 4.394, 17.636], ["Cu", 0.276, 3.005, 17.507], ["Cu", 4.021, 1.657, 19.575], ["Cu", 6.232, 0.396, 19.625], ["Cu", 3.231, 0.421, 21.74], ["Cu", 1.022, 1.657, 21.7], ["Cu", 7.651, 2.882, 21.721], ["Cu", 5.437, 4.125, 21.733], ["Cu", 3.235, 5.399, 21.765], ["Cu", 1.027, 6.625, 21.847], ["Cu", -1.198, 7.908, 21.842], ["Cu", 5.453, 9.132, 21.773], ["Cu", 3.242, 10.418, 21.778], ["Cu", 5.456, 1.652, 21.696], ["Cu", 3.227, 2.888, 21.719], ["Cu", 1.017, 4.113, 21.771], ["Cu", 7.661, 5.397, 21.76], ["Cu", 5.443, 6.621, 21.838], ["Cu", 3.242, 7.911, 21.851], ["Cu", 1.025, 9.139, 21.783], ["Cu", -1.197, 10.416, 21.773], ["Cu", 7.663, 0.413, 21.734], ["Cu", 4.676, 0.422, 23.821], ["Cu", 2.458, 1.654, 23.808], ["Cu", 0.239, 2.883, 23.816], ["Cu", 6.892, 4.14, 23.798], ["Cu", 4.678, 5.377, 23.816], ["Cu", 2.476, 6.636, 23.837], ["Cu", 0.261, 7.898, 23.839], ["Cu", 6.897, 9.156, 23.823], ["Cu", 4.687, 10.396, 23.815], ["Cu", 6.888, 1.651, 23.806], ["Cu", 4.674, 2.883, 23.808], ["Cu", 2.466, 4.139, 23.81], ["Cu", 0.246, 5.379, 23.82], ["Cu", 6.906, 6.635, 23.834], ["Cu", 4.694, 7.898, 23.841], ["Cu", 2.466, 9.159, 23.827], ["Cu", 0.254, 10.397, 23.815], ["Cu", 0.246, 0.422, 23.819], ["Cl", 0.685, 8.563, 19.501], ["Cl", -1.382, 8.041, 17.25], ["Cl", 5.075, 6.288, 17.292], ["Cl", 2.675, 5.923, 19.43], ["Cl", 7.504, 6.006, 19.47], ["Cl", 5.071, 8.512, 19.448], ["Cl", 2.63, 7.994, 17.223], ["Cu", 2.292, 4.512, 17.582], ["Cu", 1.86, 10.489, 19.723]]}, "run_times": ["r²SCAN relaxation of a bulk crystal, in our DFT code, 2 runs (1 atoms): 5 s each on 8 vCPUs (AMD EPYC).", "r²SCAN relaxation of the bulk crystals on their common plane lattice, in our DFT code (1 atoms): 53 s on 16 vCPUs (Intel Xeon Platinum 8259CL).", "search for the stack's forms with the learned potentials PET-MAD-XS and PET-MAD, 4 runs (168 to 170 atoms): 4,669 to 7,473 s each on 16 vCPUs (AMD EPYC).", "r²SCAN relaxation of the stack, in our DFT code, 7 runs (167 to 170 atoms): 640 to 2,210 s each on 32 vCPUs (AMD EPYC, AMD EPYC 9755, Intel Xeon).", "r²SCAN single point of a strained bulk crystal, in our DFT code (1 atoms): 42 s on 16 vCPUs (Intel Xeon).", "r²SCAN relaxation of the stack, in our DFT code, 5 runs (168 to 170 atoms): 38 to 52 s each on one H100.", "r²SCAN single point, in our DFT code, 3 runs (168 to 169 atoms): 2,100 to 3,347 s each on 32 vCPUs (AMD EPYC, Intel Xeon).", "search for the weakest cut with the learned potentials PET-MAD-XS and PET-MAD, 2 runs (169 atoms): 697 to 1,111 s each on 16 vCPUs (AMD EPYC).", "r²SCAN relaxation of one of the parted halves, in our DFT code, 12 runs (80 to 89 atoms): 72 to 495 s each on 16 vCPUs (AMD EPYC, AMD EPYC 9755, Intel Xeon, Intel Xeon 6975P-C).", "r²SCAN single point, in our DFT code, 2 runs (82 to 87 atoms): 868 to 1,371 s each on 16 vCPUs (AMD EPYC).", "PBEsol relaxation of a bulk crystal, in our DFT code, 2 runs (1 atoms): 4 to 5 s each on 8 vCPUs (AMD EPYC).", "PBEsol single point, in our DFT code (87 atoms): 831 s on 16 vCPUs (AMD EPYC).", "RPBE relaxation of a bulk crystal, in our DFT code, 2 runs (1 atoms): 5 s each on 8 vCPUs (AMD EPYC).", "RPBE single point, in our DFT code, 2 runs (82 to 87 atoms): 859 to 1,498 s each on 16 vCPUs (Intel Xeon).", "PBEsol single point, in our DFT code, in which at least one calculation stopped for want of memory: 434 s on 16 vCPUs (AMD EPYC).", "PBEsol single point, in our DFT code (82 atoms): 274 s on 32 vCPUs (Intel Xeon).", "PBEsol single point, in our DFT code (169 atoms): 62 s on one H100.", "RPBE single point, in our DFT code (169 atoms): 49 s on one H100.", "r²SCAN transmission in our DFT code, 3 runs (328 to 329 atoms): 203 to 225 s each on one H100.", "PBEsol transmission in our DFT code (329 atoms): 189 s on one H100.", "LAK transmission in our DFT code (329 atoms): 259 s on one H100.", "PBEsol+SOC transmission in our DFT code (329 atoms): 1,645 s on one H100."]}